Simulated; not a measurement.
{"formula": "Cu2MgO3", "space_group": "Pmmn", "property": "altermagnetism and spin splitting", "method": {"name": "r²SCAN", "program": "dft", "known_error": "Its classing of a given order agreed with a second analysis for all 137 antiferromagnets in our tests, so it is as sure as the calculated order and structure."}, "notes": ["The remaining notes are on the crystal's structure and ground state.", "r²SCAN can choose the wrong magnetic order, or give one to a crystal that really has none."], "caution": "The crystal's structure or ground state is in some doubt; see the notes after the results.", "values": {"is_altermagnet": false, "largest_spin_moment_within_a_sphere_μB": 0.56, "best_other_order_less_best_altermagnet_meV_per_magnetic_atom": -116}, "measured": ["Measured: ordered moment 0.32 μB (for Cu)."], "structure": {"origin_choice": 2, "cell": {"a": 4.001, "b": 9.381, "c": 3.184}, "sites": [["Cu", "4e", 0.25, 0.5867, 0.1652], ["Mg", "2a", 0.25, 0.25, 0.3809], ["O", "2b", 0.25, 0.75, 0.5238], ["O", "4e", 0.25, 0.0969, 0.8892]], "relaxed_in": "r²SCAN", "starting_structure": "a measured one from the Crystallography Open Database"}, "ground_state": {"method": "r²SCAN", "program": "dft", "energy_above_hull_meV_per_atom": 35, "magnetic_order": "antiferromagnetic"}, "notes_on_the_results": {"notes": ["In the calculated order, spins are opposed in half of the Cu–Cu pairs at 2.78 Å and in none at 3.06 Å. The real crystal's pattern can be another.", "It isn't an altermagnet, since a translation takes one spin's atoms to the other's, which makes the two spins' bands the same at every k-point. Of the orders that were searched, the best altermagnet lies 116 meV per Cu higher. That compares the best order of each sort on the structure and k-points of the search's rougher runs, and so leaves out what each gains by relaxing.", "The remaining notes are on the crystal's structure and ground state.", "Without a U, the gap in r²SCAN of a compound with moments on an open d shell can be several times too narrow."]}}